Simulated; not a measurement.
{"formula": "CaTl3", "space_group": "Pm-3m", "property": "electric field gradients and quadrupole couplings", "method": {"name": "r²SCAN", "program": "dft", "known_error": "In our tests on 74 crystals, 83 quadrupole couplings of various elements lay typically 10% from the measured ones, and within 25% four times in five, though small ones can be far off."}, "notes": ["The gradients are for atoms at rest. Vzz is the tensor's principal value of largest size.", "Spin–orbit coupling is left out, which can move the gradients at and beside Tl. In our tests it moved some heavy elements' by next to nothing, and Bi's in Bi₂Se₃ by over half.", "We haven't compared a gradient at Tl with measurement, so the known error doesn't cover it."], "caution": "The crystal's structure or ground state is in some doubt; see the notes after the results.", "structure": {"cell": {"a": 4.825}, "sites": [["Ca", "1a", 0, 0, 0], ["Tl", "3c", 0, 0.5, 0.5]], "relaxed_in": "r²SCAN", "starting_structure": "a measured one from the Crystallography Open Database"}, "values": {"sites": {"Ca": {"Vzz_1e21_V_per_m2": 0.0}, "Tl": {"Vzz_1e21_V_per_m2": 16.9, "asymmetry": 0.0, "Vzz_axis": "along ⟨100⟩"}}}, "ground_state": {"method": "r²SCAN", "program": "dft", "energy_above_hull_meV_per_atom": 0, "magnetic_order": "none"}, "notes_on_the_results": {"notes": ["Among the atoms of Tl, Vzz lies along 3 different directions.", "By Löwdin's projections, Tl's p orbital along the axis of Vzz holds 0.51 electrons, and the two across it 0.67 each on average. These counts move charge from anions to cations, so they compare only between sites with like neighbours, and to about 0.03 electron. In our tests an imbalance of under 0.2 electron followed the gradient poorly.", "The remaining notes are on the crystal's structure and ground state.", "Learned potentials relaxed some other structures of this formula and put them higher, and DFT didn't calculate them, so one may still be lower.", "Spin–orbit coupling takes the ground state's density of states at the Fermi level from 0.48 to 0.31 per eV per atom."]}, "run_times": {"this_property": ["r²SCAN single point with electric field gradients, 2 runs (4 atoms): 9 s (3,456 k-points) and 18 s (9,826 k-points) on 4 vCPUs (AMD EPYC).", "r²SCAN single point (4 atoms, 2,048 k-points): 6 s on 4 vCPUs (AMD EPYC).", "Together these used 2.2 vCPU-minutes."]}}